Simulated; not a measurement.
{"formula": "TlCrSnTe4", "space_group": "Pm", "property": "magnetic ground state among collinear orders", "method": {"name": "r²SCAN+rVV10", "program": "dft", "known_error": "On metals of V to Ni other than oxides and halides in our tests, it told rightly whether a magnet has a net moment or is an antiferromagnet in 82 of 96, made strong magnets' net moments 14% too large on average, and gave moments to 13 of 22 that have no magnetic order. Its competing phases and elements may have used any of our builds. Put on one zero, their energies agreed within 0.13 meV per atom in nine of ten, but about one magnetic run in fifty ended in another state."}, "notes": ["The moments are spins alone, and a site's is that within a sphere whose radius is about 0.4 of its atom's shortest bond.", "A label such as Te1 counts that element's sites, in the structure's order.", "The values with spin–orbit coupling rest on a further run, with no atom moved and the spins started along c. All the others leave it out.", "Plain r²SCAN's moments in the antiferromagnetic metals that we tested were about right where the measured ones are large, but 1 to 2 μB too high where those are about 2 μB or less. Plain r²SCAN also gives moments, small or large, to many metals that have no magnetic order."], "caution": "Some of these results are doubtful; see the notes after them.", "structure": {"cell": {"a": 7.122, "b": 4.05, "c": 8.419, "beta": 107.54}, "sites": [["Tl", "1a", 0, 0, 0], ["Cr", "1a", 0.1584, 0, 0.5091], ["Sn", "1b", 0.6646, 0.5, 0.5129], ["Te", "1a", 0.5413, 0, 0.7161], ["Te", "1a", 0.775, 0, 0.3034], ["Te", "1b", 0.0831, 0.5, 0.7045], ["Te", "1b", 0.2463, 0.5, 0.3187]], "relaxed_in": "r²SCAN+rVV10", "starting_structure": "a calculated one, made by putting other elements into a structure from the Materials Project or the Crystallography Open Database and relaxing it with the learned potential PET-OMat"}, "values": {"magnetic_order": "antiferromagnetic", "kind_of_order_is_decided_in_this_method": false, "net_moment_μB_per_formula_unit": 0.0, "site_moments_μB": {"Cr": [3.12, -3.12], "Te1": [0.05, -0.05], "Te2": [0.07, -0.07], "Te3": [0.11, -0.11], "Te4": [0.12, -0.12]}, "with_spin_orbit": {"sizes_of_spin_moments_μB": {"Cr": 3.14}}, "without_it_on_the_same_k_points": {"sizes_of_spin_moments_μB": {"Cr": 3.13}}, "list_of_orders": [{"order": "the ground state's order (spins opposed in none of the Cr–Cr pairs at 4.05 Å, none at 7.12 Å and all at 8.42 Å)", "energy_meV_per_magnetic_atom": -3.1}, {"order": "parallel spins", "energy_meV_per_magnetic_atom": 0}, {"order": "spins opposed in none of the Cr–Cr pairs at 4.05 Å, all at 7.12 Å and none at 8.42 Å", "energy_meV_per_magnetic_atom": 8.8}, {"order": "spins opposed in none of the Cr–Cr pairs at 4.05 Å, all at 7.12 Å and all at 8.42 Å", "energy_meV_per_magnetic_atom": 14.4}, {"order": "spins opposed in all of the Cr–Cr pairs at 4.05 Å, all at 7.12 Å and all at 8.42 Å", "energy_meV_per_magnetic_atom": 42}]}, "ground_state": {"method": "r²SCAN+rVV10", "program": "dft", "energy_above_hull_meV_per_atom": 41}, "notes_on_the_results": {"notes": ["By their coarse meshes of k-points, the list's energies can be several meV off.", "The magnetic order is undecided, since the lowest states are too close to rank with confidence. One of them has a net moment of 2.7 μB per formula unit, and the values are for another. Spins are parallel out to 8.19 Å, and opposed in all of the Cr–Cr pairs at 8.42 Å and in all at 9.24 Å. The spins form alternating (001) layers, 8.0 Å apart.", "This is the lowest state found from nine collinear starts. The list's distances and energies, per Cr, are from rougher runs with fewer k-points, on the structure relaxed from parallel spins. With the two compared states relaxed and with the full k-points, this state lies 2.7 meV per Cr below parallel spins. The list leaves out further states, from +21 up."]}}